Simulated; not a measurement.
{"formula": "KAuBr2", "space_group": "R-3m", "property": "Bader charges", "method": {"name": "r²SCAN+rVV10, with Bader's analysis of the density", "program": "our DFT code", "known_error": "In our tests on over 100 crystals, our DFT code's and VASP's mean charges of an element differed by 0.01 e in the median, and by about 0.3 e at most, in perchlorates, where our DFT code's match a calculation with all the electrons."}, "notes": ["A Bader charge is not an oxidation state: in a salt it's usually smaller, and in an alloy it also counts how the atoms share the space.", "Our own script averages the atoms' charges, and gives any maximum of the density on a bond between two like atoms of a non-metal or metalloid to those atoms.", "The values leave out spin–orbit coupling.", "The remaining notes are on the crystal's structure and ground state.", "In our tests on compounds of Rh, Ir, Pd, Pt or Au with oxygen or a halogen, the gap in r²SCAN+rVV10 was typically 30 to 50% narrower than HSE06's, which may itself be too wide.", "With spin–orbit coupling a gap in r²SCAN+rVV10 is usually too narrow, so it needn't be nearer the real one than the gap without."], "structure": {"cell": {"a": 5.004, "c": 23.204}, "sites": [["K", "3a", 0, 0, 0], ["Au", "3b", 0, 0, 0.5], ["Br", "6c", 0, 0, 0.3968]], "relaxed_in": "r²SCAN+rVV10", "starting_structure": "a calculated one from the Alexandria database"}, "values": {"mean_charges_e": {"K": 0.85, "Au": 0.18, "Br": -0.52}, "mean_basin_volumes_Å3": {"K": 22.1, "Au": 38.6, "Br": 41.6}}, "ground_state": {"method": "r²SCAN+rVV10", "program": "our DFT code", "energy_above_hull_meV_per_atom": 153, "magnetic_order": "none"}, "notes_on_the_results": {"notes": ["The basins leave out 14% of the cell, where the density is under 0.001 electrons per bohr³."]}, "run_times": {"this_property": ["Our DFT code, r²SCAN+rVV10 single point with Bader charges (4 atoms, 256 k-points): 11 s on 4 vCPUs (Intel Xeon)."]}}